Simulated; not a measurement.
{"formula": "NaTmS2", "space_group": "R-3m", "property": "dielectric response", "method": {"name": "r²SCAN perturbation theory, at 0 K", "program": "our DFT code", "known_error": "In our tests against measurements, in r²SCAN, electronic permittivities of main-group and closed-shell compounds were typically 4% too high (65 crystals), and static ones under 20 were 4% off (85, mostly measured at room temperature), but no tested crystal had 4f in the core without being an oxide."}, "notes": ["The indices and the reflectance, at normal incidence, hold well below the gap and above the vibrations, and the polarisability is by Clausius and Mossotti's relation. A single permittivity is a mean over directions, and the single index and the reflectance follow from the mean electronic permittivity. The principal indices are listed lowest first, and the birefringence is their spread.", "Tensors have x along a and y in the plane of a and b, and a Born tensor is that of the atom at its site's listed position, with a row for each direction of the field.", "The listed frequencies are harmonic, at Γ and transverse, with each degenerate set given once. Stability away from Γ wasn't calculated.", "The remaining notes are on the crystal's structure and ground state.", "Tm is calculated as trivalent, with its 4f electrons held in the core, so their moment and levels are left out. Its PAW file is pslibrary's, regenerated with an added f projector that was set by agreement with VASP.", "Tm's empty 4f level may really lie below the conduction band, and narrow the gap.", "The gap in r²SCAN is usually too narrow, unless a real 4f level lies inside it."], "caution": "Some of these results are doubtful; see the notes after them.", "structure": {"cell": {"a": 3.912, "c": 19.817}, "sites": [["Na", "3a", 0, 0, 0], ["Tm", "3b", 0, 0, 0.5], ["S", "6c", 0, 0, 0.2418]], "relaxed_in": "r²SCAN", "starting_structure": "a measured one from the Crystallography Open Database"}, "values": {"static_permittivity": 12.1, "electronic_permittivity": 4.74, "ionic_permittivity": 7.41, "refractive_index": 2.18, "principal_refractive_indices": [2.0, 2.26, 2.26], "birefringence": 0.26, "reflectance_below_the_gap": 0.137, "electronic_polarisability_Å3_per_formula_unit": 11.6, "static_permittivity_tensor": [[14.1, 0, 0], [0, 14.1, 0], [0, 0, 8.3]], "electronic_permittivity_tensor": [[5.11, 0, 0], [0, 5.11, 0], [0, 0, 4.0]], "born_charges_e": [{"site": "Na", "mean": 1.23, "tensor": [[1.05, 0, 0], [0, 1.05, 0], [0, 0, 1.59]]}, {"site": "Tm", "mean": 3.42, "tensor": [[4.14, 0, 0], [0, 4.14, 0], [0, 0, 1.98]]}, {"site": "S", "mean": -2.33, "tensor": [[-2.6, 0, 0], [0, -2.6, 0], [0, 0, -1.79]]}], "infrared_active_frequencies_cm-1": [122, 188, 191, 248], "permittivity_that_each_adds": [0.2, 0.98, 5.78, 0.45], "other_optical_frequencies_cm-1": [223, 288], "highest_polar_longitudinal_frequency_cm-1": 314}, "ground_state": {"method": "r²SCAN", "program": "our DFT code", "energy_above_hull_meV_per_atom": 0, "magnetic_order_without_4f_moments": "none"}, "notes_on_the_results": {"notes": ["The k-mesh may be coarse for the vibrations. It wasn't refined further, since a small error in their forces would change the static permittivity by under 4%.", "Of the 7.41 that the ions add to the mean permittivity, 5.78 comes from the vibration at 191 cm⁻¹ (kinetic energy 71% S, 16% Na and 14% Tm) and 0.98 from that at 188 cm⁻¹ (88% Na and 10% S). The lowest vibration that adds 0.1 or more is at 122 cm⁻¹ (75% Na and 20% Tm), and adds 0.20. The polar vibrations' mean frequency, weighted by what each adds and taken over inverse squares, is 189 cm⁻¹.", "The lowest optical vibration's kinetic energy is 75% Na and 20% Tm, and the highest one's 100% S.", "The structure's symmetry forbids piezoelectricity.", "The remaining notes are on the crystal's structure and ground state.", "Learned potentials relaxed some other structures of this formula and put them higher, and DFT didn't calculate them, so one may still be lower."]}, "run_times": {"this_property": ["Our DFT code, r²SCAN DFPT Γ-point phonons, permittivity and Born charges with their ground state (4 atoms, 108 k-points, 256-point k-mesh for the field's response in a reduced basis, 400-point k-mesh for the sum of the electric susceptibility): 1.9 min on 4 vCPUs (Intel Xeon)."]}}